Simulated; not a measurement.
{"formula": "BaNi5Sb3", "space_group": "Cmcm", "property": "Bader charges", "method": {"name": "r²SCAN, with Bader's analysis of the density", "program": "our DFT code", "known_error": "In our tests on over 100 crystals, our DFT code's and VASP's mean charges of an element differed by 0.01 e in the median, and by about 0.3 e at most, in perchlorates, where our DFT code's match a calculation with all the electrons."}, "notes": ["Sites are numbered by element in the order of the structure's list, and are given only where an element's atoms differ by 0.05 e or more.", "A Bader charge is not an oxidation state: in a salt it's usually smaller, and in an alloy it also counts how the atoms share the space.", "Our own script averages the atoms' charges, and gives any maximum of the density on a bond between two like atoms of a non-metal or metalloid to those atoms.", "Electrons between the atoms, as in an electride, count as an atom's unless the density has a maximum there.", "The values leave out spin–orbit coupling."], "structure": {"cell": {"a": 4.066, "b": 12.865, "c": 12.598}, "sites": [["Ba", "4c", 0, 0.1806, 0.25], ["Ni", "4a", 0, 0, 0], ["Ni", "8f", 0, 0.1808, 0.5712], ["Ni", "8f", 0, 0.4609, 0.1443], ["Sb", "4c", 0, 0.9053, 0.25], ["Sb", "8f", 0, 0.3726, 0.5352]], "relaxed_in": "r²SCAN", "starting_structure": "a calculated one from the Alexandria database"}, "values": {"mean_charges_e": {"Ba": 1.26, "Ni": -0.17, "Sb": -0.13}, "charges_of_unlike_sites_e": {"Ni1": -0.05, "Ni2": -0.22, "Ni3": -0.18}, "mean_basin_volumes_Å3": {"Ba": 25.5, "Ni": 14.2, "Sb": 22.8}}, "ground_state": {"method": "r²SCAN", "program": "our DFT code", "energy_above_hull_meV_per_atom": 12, "magnetic_order": "none"}, "run_times": {"this_property": ["Our DFT code, r²SCAN single point with Bader charges (18 atoms, 288 k-points): 52 s on 16 vCPUs (Intel Xeon)."]}}